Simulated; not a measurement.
{"formula": "Ag3PdF6", "space_group": "P2_1/c", "property": "infrared spectrum", "method": {"name": "r²SCAN, from the harmonic vibrations at Γ and the Born charges, with those charges from Berry phases, and with the electronic permittivity in HSE06", "program": "dft", "known_error": "In our tests of r²SCAN on 200 measured infrared and Raman lines of 41 crystals, half of the frequencies were within 1.6% and nine in ten within 7%, soft ones worst, but no intensity was compared with a measurement; none of those tests was on a magnet."}, "notes": ["In our tests HSE06's electronic permittivity was 5% below the measured one in MnO, and 7 to 25% below PBEsol+U's in four oxides.", "By symmetry, the optical modes are 12Ag + 12Bg, seen in Raman spectra alone; and 17Au + 16Bu, seen in infrared spectra alone.", "Only a few kinds of bond are examined in naming a mode's motion, so it may also stretch others.", "The lines are at their harmonic, transverse frequencies. Stability away from Γ wasn't calculated. Intensities are areas, averaged over directions and for a mole of the formula as it's written. A relative one has the largest as 100, and is null where symmetry forbids the line. Brackets give the direction of the field that is absorbed. Only the main shares of the kinetic energy are given.", "The remaining notes are on the crystal's structure and ground state.", "r²SCAN can choose the wrong magnetic order, or give one to a crystal that really has none."], "caution": "The crystal's structure or ground state is in some doubt; see the notes after the results.", "structure": {"cell": {"a": 5.717, "b": 6.164, "c": 9.746, "beta": 122.86}, "sites": [["Ag", "2a", 0, 0, 0], ["Ag", "4e", 0.214, 0.0645, 0.7463], ["Pd", "2d", 0.5, 0, 0.5], ["F", "4e", 0.1779, 0.1734, 0.4615], ["F", "4e", 0.227, 0.7155, 0.412], ["F", "4e", 0.4027, 0.0669, 0.275]], "relaxed_in": "r²SCAN", "starting_structure": "a calculated one from the Alexandria database"}, "values": {"infrared_active_lines": 33, "strongest_line_cm-1": 484, "its_intensity_km_per_mol": 435, "total_intensity_km_per_mol": 1885, "highest_polar_longitudinal_frequency_cm-1": 533, "lines": [{"frequency_cm-1": 30, "symmetry": "Au (∥ b)", "relative_intensity": 0, "raman_active": false, "kinetic_energy": "Ag 60%, Pd 21%, F 20%"}, {"frequency_cm-1": 43, "symmetry": "Ag", "relative_intensity": null, "raman_active": true, "kinetic_energy": "Ag 72%, F 28%"}, {"frequency_cm-1": 48, "symmetry": "Bu (⊥ b)", "relative_intensity": 0, "raman_active": false, "kinetic_energy": "Ag 59%, Pd 21%, F 19%"}, {"frequency_cm-1": 55, "symmetry": "Bg", "relative_intensity": null, "raman_active": true, "kinetic_energy": "F 51%, Ag 49%"}, {"frequency_cm-1": 55, "symmetry": "Au (∥ b)", "relative_intensity": 0, "raman_active": false, "kinetic_energy": "Ag 86%"}, {"frequency_cm-1": 56, "symmetry": "Bg", "relative_intensity": null, "raman_active": true, "kinetic_energy": "Ag 72%, F 28%"}, {"frequency_cm-1": 61, "symmetry": "Au (∥ b)", "relative_intensity": 1, "raman_active": false, "kinetic_energy": "Ag 79%"}, {"frequency_cm-1": 66, "symmetry": "Ag", "relative_intensity": null, "raman_active": true, "kinetic_energy": "Ag 97%"}, {"frequency_cm-1": 67, "symmetry": "Au (∥ b)", "relative_intensity": 0, "raman_active": false, "kinetic_energy": "Ag 87%"}, {"frequency_cm-1": 71, "symmetry": "Bu (⊥ b)", "relative_intensity": 0, "raman_active": false, "kinetic_energy": "Ag 77%"}, {"frequency_cm-1": 74, "symmetry": "Bu (⊥ b)", "relative_intensity": 3, "raman_active": false, "kinetic_energy": "Ag 85%"}, {"frequency_cm-1": 80, "symmetry": "Bu (⊥ b)", "relative_intensity": 3, "raman_active": false, "kinetic_energy": "Ag 89%"}, {"frequency_cm-1": 84, "symmetry": "Ag", "relative_intensity": null, "raman_active": true, "kinetic_energy": "F 61%, Ag 39%", "motion": "turns PdF₆ groups"}, {"frequency_cm-1": 87, "symmetry": "Au (∥ b)", "relative_intensity": 0, "raman_active": false, "kinetic_energy": "Ag 75%"}, {"frequency_cm-1": 90, "symmetry": "Bg", "relative_intensity": null, "raman_active": true, "kinetic_energy": "Ag 52%, F 48%"}, {"frequency_cm-1": 91, "symmetry": "Ag", "relative_intensity": null, "raman_active": true, "kinetic_energy": "Ag 51%, F 49%"}, {"frequency_cm-1": 98, "symmetry": "Bg", "relative_intensity": null, "raman_active": true, "kinetic_energy": "Ag 83%, F 17%"}, {"frequency_cm-1": 109, "symmetry": "Bg", "relative_intensity": null, "raman_active": true, "kinetic_energy": "F 86%", "motion": "turns PdF₆ groups"}, {"frequency_cm-1": 115, "symmetry": "Bu (⊥ b)", "relative_intensity": 19, "raman_active": false, "kinetic_energy": "Ag 46%, F 28%, Pd 26%"}, {"frequency_cm-1": 116, "symmetry": "Ag", "relative_intensity": null, "raman_active": true, "kinetic_energy": "F 76%, Ag 24%", "motion": "turns PdF₆ groups"}, {"frequency_cm-1": 124, "symmetry": "Au (∥ b)", "relative_intensity": 2, "raman_active": false, "kinetic_energy": "Ag 36%, Pd 36%, F 27%"}, {"frequency_cm-1": 129, "symmetry": "Bg", "relative_intensity": null, "raman_active": true, "kinetic_energy": "F 86%", "motion": "turns PdF₆ groups"}, {"frequency_cm-1": 131, "symmetry": "Bu (⊥ b)", "relative_intensity": 22, "raman_active": false, "kinetic_energy": "Ag 44%, F 33%, Pd 24%"}, {"frequency_cm-1": 135, "symmetry": "Ag", "relative_intensity": null, "raman_active": true, "kinetic_energy": "F 98%", "motion": "bends PdF₆ groups"}, {"frequency_cm-1": 138, "symmetry": "Au (∥ b)", "relative_intensity": 2, "raman_active": false, "kinetic_energy": "Ag 39%, F 33%, Pd 28%"}, {"frequency_cm-1": 145, "symmetry": "Au (∥ b)", "relative_intensity": 0, "raman_active": false, "kinetic_energy": "F 72%, Pd 15%", "motion": "bends PdF₆ groups"}, {"frequency_cm-1": 147, "symmetry": "Bu (⊥ b)", "relative_intensity": 4, "raman_active": false, "kinetic_energy": "F 58%, Ag 28%"}, {"frequency_cm-1": 159, "symmetry": "Au (∥ b)", "relative_intensity": 8, "raman_active": false, "kinetic_energy": "F 39%, Ag 39%, Pd 22%"}, {"frequency_cm-1": 168, "symmetry": "Bu (⊥ b)", "relative_intensity": 1, "raman_active": false, "kinetic_energy": "F 47%, Ag 27%, Pd 26%", "motion": "bends PdF₆ groups"}, {"frequency_cm-1": 175, "symmetry": "Bg", "relative_intensity": null, "raman_active": true, "kinetic_energy": "F 92%", "motion": "bends PdF₆ groups"}, {"frequency_cm-1": 184, "symmetry": "Ag", "relative_intensity": null, "raman_active": true, "kinetic_energy": "F 97%", "motion": "bends PdF₆ groups"}, {"frequency_cm-1": 192, "symmetry": "Au (∥ b)", "relative_intensity": 0, "raman_active": false, "kinetic_energy": "F 87%", "motion": "bends PdF₆ groups"}, {"frequency_cm-1": 193, "symmetry": "Bu (⊥ b)", "relative_intensity": 2, "raman_active": false, "kinetic_energy": "F 95%", "motion": "bends PdF₆ groups"}, {"frequency_cm-1": 203, "symmetry": "Ag", "relative_intensity": null, "raman_active": true, "kinetic_energy": "F 98%", "motion": "bends PdF₆ groups"}, {"frequency_cm-1": 216, "symmetry": "Au (∥ b)", "relative_intensity": 2, "raman_active": false, "kinetic_energy": "F 93%", "motion": "bends PdF₆ groups"}, {"frequency_cm-1": 220, "symmetry": "Bg", "relative_intensity": null, "raman_active": true, "kinetic_energy": "F 95%", "motion": "bends PdF₆ groups"}, {"frequency_cm-1": 220, "symmetry": "Ag", "relative_intensity": null, "raman_active": true, "kinetic_energy": "F 91%", "motion": "bends PdF₆ groups"}, {"frequency_cm-1": 230, "symmetry": "Bu (⊥ b)", "relative_intensity": 5, "raman_active": false, "kinetic_energy": "F 79%, Pd 17%", "motion": "bends PdF₆ groups"}, {"frequency_cm-1": 232, "symmetry": "Au (∥ b)", "relative_intensity": 5, "raman_active": false, "kinetic_energy": "F 73%, Pd 25%", "motion": "bends PdF₆ groups"}, {"frequency_cm-1": 238, "symmetry": "Bu (⊥ b)", "relative_intensity": 8, "raman_active": false, "kinetic_energy": "F 75%", "motion": "bends PdF₆ groups"}, {"frequency_cm-1": 251, "symmetry": "Bg", "relative_intensity": null, "raman_active": true, "kinetic_energy": "F 99%", "motion": "bends PdF₆ groups"}, {"frequency_cm-1": 252, "symmetry": "Bu (⊥ b)", "relative_intensity": 33, "raman_active": false, "kinetic_energy": "F 75%, Pd 22%", "motion": "bends PdF₆ groups"}, {"frequency_cm-1": 252, "symmetry": "Au (∥ b)", "relative_intensity": 3, "raman_active": false, "kinetic_energy": "F 84%", "motion": "bends PdF₆ groups"}, {"frequency_cm-1": 265, "symmetry": "Au (∥ b)", "relative_intensity": 5, "raman_active": false, "kinetic_energy": "F 86%", "motion": "bends PdF₆ groups"}, {"frequency_cm-1": 269, "symmetry": "Bu (⊥ b)", "relative_intensity": 0, "raman_active": false, "kinetic_energy": "F 95%", "motion": "bends PdF₆ groups"}, {"frequency_cm-1": 298, "symmetry": "Ag", "relative_intensity": null, "raman_active": true, "kinetic_energy": "F 100%", "motion": "stretches Pd–F antisymmetrically"}, {"frequency_cm-1": 326, "symmetry": "Ag", "relative_intensity": null, "raman_active": true, "kinetic_energy": "F 100%", "motion": "stretches Pd–F antisymmetrically"}, {"frequency_cm-1": 326, "symmetry": "Bg", "relative_intensity": null, "raman_active": true, "kinetic_energy": "F 99%", "motion": "stretches Pd–F antisymmetrically"}, {"frequency_cm-1": 346, "symmetry": "Bg", "relative_intensity": null, "raman_active": true, "kinetic_energy": "F 100%", "motion": "stretches Pd–F antisymmetrically"}, {"frequency_cm-1": 347, "symmetry": "Bu (⊥ b)", "relative_intensity": 30, "raman_active": false, "kinetic_energy": "F 83%", "motion": "stretches Pd–F antisymmetrically"}, {"frequency_cm-1": 350, "symmetry": "Au (∥ b)", "relative_intensity": 71, "raman_active": false, "kinetic_energy": "F 81%, Pd 17%", "motion": "stretches Pd–F antisymmetrically"}, {"frequency_cm-1": 403, "symmetry": "Bg", "relative_intensity": null, "raman_active": true, "kinetic_energy": "F 100%", "motion": "stretches Pd–F symmetrically"}, {"frequency_cm-1": 422, "symmetry": "Ag", "relative_intensity": null, "raman_active": true, "kinetic_energy": "F 100%", "motion": "stretches Pd–F symmetrically"}, {"frequency_cm-1": 484, "symmetry": "Bu (⊥ b)", "relative_intensity": 100, "raman_active": false, "kinetic_energy": "F 72%, Pd 28%", "motion": "stretches Pd–F antisymmetrically"}, {"frequency_cm-1": 497, "symmetry": "Au (∥ b)", "relative_intensity": 3, "raman_active": false, "kinetic_energy": "F 71%, Pd 29%", "motion": "stretches Pd–F antisymmetrically"}, {"frequency_cm-1": 504, "symmetry": "Bu (⊥ b)", "relative_intensity": 60, "raman_active": false, "kinetic_energy": "F 73%, Pd 27%", "motion": "stretches Pd–F antisymmetrically"}, {"frequency_cm-1": 504, "symmetry": "Au (∥ b)", "relative_intensity": 35, "raman_active": false, "kinetic_energy": "F 73%, Pd 27%", "motion": "stretches Pd–F antisymmetrically"}]}, "ground_state": {"method": "r²SCAN", "program": "dft", "energy_above_hull_meV_per_atom": 7, "magnetic_order": "ferromagnetic"}, "notes_on_the_results": {"notes": ["The Born charges, as means over directions and each element's atoms, are 1.32 for Ag, 2.78 for Pd and −1.12 for F. A line's dipole needn't follow from the mean Born charges, since their principal values run from 0.75 to 1.62 for Ag and from −1.95 to −0.49 for F.", "The remaining notes are on the crystal's structure and ground state.", "Without a U, the gap in r²SCAN of a compound with moments on an open d shell can be several times too narrow."]}, "run_times": {"this_property": ["r²SCAN finite-difference Γ-point phonons with their ground state (20 atoms, 140 k-points, spin-polarised): 34 min on 16 vCPUs (Intel Xeon).", "r²SCAN single point with Berry-phase polarisation, 31 runs (20 atoms, 210 k-points, spin-polarised): 35 s to 2.3 min each on 16 vCPUs, summing to 38 min.", "HSE06 single point (20 atoms, 36 k-points, spin-polarised): 2.6 min on 16 vCPUs (Intel Xeon).", "HSE06 DFPT permittivity and Born charges with their ground state (20 atoms, 36 k-points, further k-points of its own for the field's response, spin-polarised): 24 min on 32 vCPUs (Intel Xeon).", "Together these used 33 vCPU-hours."]}}